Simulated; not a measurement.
{"formula": "Sc6Ir5Ga", "space_group": "Immm", "property": "plasma frequency and Fermi velocity", "method": {"name": "r²SCAN", "program": "The DFT code and BoltzTraP2 26.3.1", "known_error": "In our tests on 28 metals, its plasma frequencies missed the measured ones by 13% in the median and were mostly too high, most of all in the magnets Fe and FeSn, at 1.7 and 2.6 times the measured."}, "notes": ["BoltzTraP2 interpolated the bands from 1178 irreducible k-points. The sums over the Fermi surface are at 300 K, without spin–orbit coupling. The plasma frequency is Drude's, unscreened. All electrons are taken to have one mean free path λ, which isn't calculated. Correlations that make electrons heavier are left out."], "structure": {"cell": {"a": 4.584, "b": 6.412, "c": 13.777}, "sites": [["Sc", "4g", 0, 0.2452, 0], ["Sc", "8l", 0, 0.2522, 0.3313], ["Ir", "2b", 0, 0.5, 0.5], ["Ir", "4i", 0, 0, 0.1665], ["Ir", "4j", 0.5, 0, 0.3344], ["Ga", "2c", 0.5, 0.5, 0]], "relaxed_in": "r²SCAN", "starting_structure": "a calculated one from the Alexandria database"}, "values": {"plasma_frequency_eV": 2.61, "rms_fermi_velocity_1e5_m_per_s": 4.77, "resistivity_times_mean_free_path_1e-16_ohm_m2": 37.9, "lowest_plasma_frequency_eV": 2.49, "highest_plasma_frequency_eV": 2.83, "resistivity_times_mean_free_path_along_best_axis_1e-16_ohm_m2": 36.9, "resistivity_times_mean_free_path_along_worst_axis_1e-16_ohm_m2": 39.8}, "ground_state": {"method": "r²SCAN", "program": "dft", "energy_above_hull_meV_per_atom": 13, "magnetic_order": "none"}, "notes_on_the_results": {"notes": ["The plasma frequency is 2.83 eV along b, 2.50 along a and 2.49 along c, with a root mean square of 2.61. On their own k-mesh, these sums have 0.19 states per eV and atom at the Fermi level.", "The resistivity times λ is 36.9 × 10⁻¹⁶ Ω m² along a, 37.0 along c and 39.8 along b, with a harmonic mean of 37.9."]}, "run_times": {"this_property": ["r²SCAN single point with band energies, 8 runs (12 atoms, 240 k-points): from 10 s (bands at 77 k-points) to 33 s (bands at 454 k-points) on 16 vCPUs (AMD EPYC), summing to 2.7 min.", "BoltzTraP2, band interpolation and Boltzmann transport, 4 runs (12 atoms, 8 bands): from 4 s (77 irreducible k-points) to 9 s (1,178 irreducible k-points) on 4 vCPUs (AMD EPYC), summing to 26 s.", "Together these used 45 vCPU-minutes."]}}